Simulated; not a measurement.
{"formula": "Pd6BiTe", "space_group": "P4/mmm", "property": "plasma frequency and Fermi velocity", "method": {"name": "r²SCAN", "program": "The DFT code and BoltzTraP2 26.3.1", "known_error": "In our tests on 28 metals, its plasma frequencies missed the measured ones by 13% in the median and were mostly too high, most of all in the magnets Fe and FeSn, at 1.7 and 2.6 times the measured."}, "notes": ["BoltzTraP2 interpolated the bands from 918 irreducible k-points. The sums over the Fermi surface are at 300 K, without spin–orbit coupling. The plasma frequency is Drude's, unscreened. All electrons are taken to have one mean free path λ, which isn't calculated. Correlations that make electrons heavier are left out."], "values": {"plasma_frequency_eV": 3.4, "rms_fermi_velocity_1e5_m_per_s": 2.93, "resistivity_times_mean_free_path_1e-16_ohm_m2": 14.8, "lowest_plasma_frequency_eV": 2.69, "highest_plasma_frequency_eV": 3.71, "resistivity_times_mean_free_path_along_best_axis_1e-16_ohm_m2": 13.3, "resistivity_times_mean_free_path_along_worst_axis_1e-16_ohm_m2": 19.3}, "structure": {"cell": {"a": 4.076, "c": 8.212}, "sites": [["Pd", "1a", 0, 0, 0], ["Pd", "1b", 0, 0, 0.5], ["Pd", "4i", 0, 0.5, 0.249], ["Bi", "1c", 0.5, 0.5, 0], ["Te", "1d", 0.5, 0.5, 0.5]], "relaxed_in": "r²SCAN", "starting_structure": "a calculated one from the Alexandria database"}, "ground_state": {"method": "r²SCAN", "program": "dft", "energy_above_hull_meV_per_atom": 83, "magnetic_order": "none"}, "notes_on_the_results": {"notes": ["The plasma frequency is 3.71 eV in the ab plane and 2.69 along c, with a root mean square of 3.40. On their own k-mesh, these sums have 0.88 states per eV and atom at the Fermi level.", "The resistivity times λ is 13.3 × 10⁻¹⁶ Ω m² in the ab plane and 19.3 along c, with a harmonic mean of 14.8."]}, "run_times": {"this_property": ["r²SCAN single point with band energies, 2 runs (8 atoms, 384 k-points): 21 s (bands at 65 k-points) and 27 s (bands at 160 k-points) on 4 vCPUs (Intel Xeon).", "r²SCAN single point with band energies, 5 runs (8 atoms, 384 k-points): from 11 s (bands at 360 k-points) to 27 s (bands at 320 k-points) on 16 vCPUs, summing to 78 s.", "BoltzTraP2, band interpolation and Boltzmann transport, 4 runs (8 atoms, 8 bands): from 5 s (65 irreducible k-points) to 14 s (918 irreducible k-points) on 4 vCPUs (Intel Xeon), summing to 40 s.", "Together these used 27 vCPU-minutes."]}}